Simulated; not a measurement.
{"formula": "BiCd4O(BO3)3", "space_group": "Cm", "property": "infrared spectrum", "method": {"name": "r²SCAN, from the harmonic vibrations at Γ and the Born charges", "program": "dft", "known_error": "In our tests of r²SCAN on 200 measured infrared and Raman lines of 41 crystals, half of the frequencies were within 1.6% and nine in ten within 7%, soft ones worst, but no intensity was compared with a measurement."}, "notes": ["By symmetry, the optical modes are 27A′ + 24A″, seen in both Raman and infrared spectra.", "Only a few kinds of bond are examined in naming a mode's motion, so it may also stretch others.", "The lines are at their harmonic, transverse frequencies, and a negative one is imaginary. Stability away from Γ wasn't calculated. Intensities are areas, averaged over directions and for a mole of the formula as it's written. A relative one has the largest as 100. Brackets give the direction of the field that is absorbed. Only the main shares of the kinetic energy are given.", "r²SCAN can greatly overstate the polar distortion of a salt of Pb or Bi, and the frequencies and the static permittivity may then be well off.", "The values leave out spin–orbit coupling."], "caution": "Some of these results are doubtful; see the notes after them.", "values": {"infrared_active_lines": 51, "strongest_line_cm-1": null, "as_calculated_for_the_unstable_structure": {"strongest_line_cm-1": 1199, "its_intensity_km_per_mol": 3035, "total_intensity_km_per_mol": 14537, "highest_polar_longitudinal_frequency_cm-1": 1342, "lines": [{"frequency_cm-1": -46, "symmetry": "A″ (∥ b)", "relative_intensity": 1, "raman_active": true, "kinetic_energy": "O 61%, Cd 30%"}, {"frequency_cm-1": 51, "symmetry": "A′ (⊥ b)", "relative_intensity": 5, "raman_active": true, "kinetic_energy": "Cd 39%, Bi 39%, O 20%"}, {"frequency_cm-1": 63, "symmetry": "A′ (⊥ b)", "relative_intensity": 0, "raman_active": true, "kinetic_energy": "Cd 55%, Bi 35%"}, {"frequency_cm-1": 72, "symmetry": "A″ (∥ b)", "relative_intensity": 0, "raman_active": true, "kinetic_energy": "Cd 89%"}, {"frequency_cm-1": 79, "symmetry": "A′ (⊥ b)", "relative_intensity": 0, "raman_active": true, "kinetic_energy": "Cd 86%"}, {"frequency_cm-1": 83, "symmetry": "A″ (∥ b)", "relative_intensity": 0, "raman_active": true, "kinetic_energy": "Cd 86%"}, {"frequency_cm-1": 89, "symmetry": "A″ (∥ b)", "relative_intensity": 2, "raman_active": true, "kinetic_energy": "Cd 75%, O 21%"}, {"frequency_cm-1": 101, "symmetry": "A″ (∥ b)", "relative_intensity": 1, "raman_active": true, "kinetic_energy": "Bi 45%, Cd 38%, O 16%"}, {"frequency_cm-1": 102, "symmetry": "A′ (⊥ b)", "relative_intensity": 2, "raman_active": true, "kinetic_energy": "Bi 48%, Cd 34%, O 16%"}, {"frequency_cm-1": 120, "symmetry": "A′ (⊥ b)", "relative_intensity": 5, "raman_active": true, "kinetic_energy": "Cd 57%, O 40%"}, {"frequency_cm-1": 126, "symmetry": "A″ (∥ b)", "relative_intensity": 1, "raman_active": true, "kinetic_energy": "Cd 63%, O 36%"}, {"frequency_cm-1": 150, "symmetry": "A″ (∥ b)", "relative_intensity": 6, "raman_active": true, "kinetic_energy": "O 52%, Cd 43%"}, {"frequency_cm-1": 154, "symmetry": "A′ (⊥ b)", "relative_intensity": 19, "raman_active": true, "kinetic_energy": "O 51%, Cd 41%", "motion": "stretches Bi–O"}, {"frequency_cm-1": 169, "symmetry": "A″ (∥ b)", "relative_intensity": 9, "raman_active": true, "kinetic_energy": "Cd 54%, O 29%"}, {"frequency_cm-1": 172, "symmetry": "A′ (⊥ b)", "relative_intensity": 1, "raman_active": true, "kinetic_energy": "Cd 55%, O 40%"}, {"frequency_cm-1": 174, "symmetry": "A′ (⊥ b)", "relative_intensity": 17, "raman_active": true, "kinetic_energy": "Cd 57%, O 26%"}, {"frequency_cm-1": 193, "symmetry": "A″ (∥ b)", "relative_intensity": 0, "raman_active": true, "kinetic_energy": "O 73%", "motion": "shifts BO₃ groups"}, {"frequency_cm-1": 203, "symmetry": "A′ (⊥ b)", "relative_intensity": 5, "raman_active": true, "kinetic_energy": "O 89%", "motion": "turns BO₃ groups"}, {"frequency_cm-1": 215, "symmetry": "A′ (⊥ b)", "relative_intensity": 9, "raman_active": true, "kinetic_energy": "O 75%, Cd 15%", "motion": "shifts BO₃ groups"}, {"frequency_cm-1": 222, "symmetry": "A′ (⊥ b)", "relative_intensity": 9, "raman_active": true, "kinetic_energy": "O 72%, Cd 19%", "motion": "stretches Cd–O"}, {"frequency_cm-1": 232, "symmetry": "A″ (∥ b)", "relative_intensity": 20, "raman_active": true, "kinetic_energy": "O 74%, Cd 18%", "motion": "stretches Cd–O"}, {"frequency_cm-1": 235, "symmetry": "A″ (∥ b)", "relative_intensity": 0, "raman_active": true, "kinetic_energy": "O 83%", "motion": "stretches Cd–O"}, {"frequency_cm-1": 248, "symmetry": "A′ (⊥ b)", "relative_intensity": 17, "raman_active": true, "kinetic_energy": "O 75%", "motion": "shifts BO₃ groups"}, {"frequency_cm-1": 250, "symmetry": "A″ (∥ b)", "relative_intensity": 3, "raman_active": true, "kinetic_energy": "O 88%", "motion": "turns BO₃ groups"}, {"frequency_cm-1": 260, "symmetry": "A′ (⊥ b)", "relative_intensity": 5, "raman_active": true, "kinetic_energy": "O 78%", "motion": "stretches Cd–O"}, {"frequency_cm-1": 271, "symmetry": "A″ (∥ b)", "relative_intensity": 1, "raman_active": true, "kinetic_energy": "O 91%", "motion": "turns BO₃ groups"}, {"frequency_cm-1": 287, "symmetry": "A′ (⊥ b)", "relative_intensity": 8, "raman_active": true, "kinetic_energy": "O 80%", "motion": "shifts BO₃ groups"}, {"frequency_cm-1": 302, "symmetry": "A″ (∥ b)", "relative_intensity": 2, "raman_active": true, "kinetic_energy": "O 85%", "motion": "stretches Cd–O"}, {"frequency_cm-1": 316, "symmetry": "A″ (∥ b)", "relative_intensity": 2, "raman_active": true, "kinetic_energy": "O 85%", "motion": "stretches Cd–O"}, {"frequency_cm-1": 335, "symmetry": "A′ (⊥ b)", "relative_intensity": 2, "raman_active": true, "kinetic_energy": "O 94%", "motion": "turns BO₃ groups"}, {"frequency_cm-1": 345, "symmetry": "A′ (⊥ b)", "relative_intensity": 5, "raman_active": true, "kinetic_energy": "O 96%", "motion": "stretches Bi–O"}, {"frequency_cm-1": 370, "symmetry": "A″ (∥ b)", "relative_intensity": 3, "raman_active": true, "kinetic_energy": "O 95%", "motion": "stretches Cd–O"}, {"frequency_cm-1": 434, "symmetry": "A′ (⊥ b)", "relative_intensity": 8, "raman_active": true, "kinetic_energy": "O 95%", "motion": "stretches Bi–O and Cd–O"}, {"frequency_cm-1": 568, "symmetry": "A″ (∥ b)", "relative_intensity": 2, "raman_active": true, "kinetic_energy": "O 88%", "motion": "bends BO₃ groups"}, {"frequency_cm-1": 576, "symmetry": "A″ (∥ b)", "relative_intensity": 0, "raman_active": true, "kinetic_energy": "O 89%", "motion": "bends BO₃ groups"}, {"frequency_cm-1": 583, "symmetry": "A′ (⊥ b)", "relative_intensity": 0, "raman_active": true, "kinetic_energy": "O 91%", "motion": "bends BO₃ groups"}, {"frequency_cm-1": 590, "symmetry": "A′ (⊥ b)", "relative_intensity": 2, "raman_active": true, "kinetic_energy": "O 90%", "motion": "bends BO₃ groups"}, {"frequency_cm-1": 601, "symmetry": "A″ (∥ b)", "relative_intensity": 0, "raman_active": true, "kinetic_energy": "O 93%", "motion": "bends BO₃ groups"}, {"frequency_cm-1": 612, "symmetry": "A′ (⊥ b)", "relative_intensity": 0, "raman_active": true, "kinetic_energy": "O 92%", "motion": "bends BO₃ groups"}, {"frequency_cm-1": 716, "symmetry": "A″ (∥ b)", "relative_intensity": 2, "raman_active": true, "kinetic_energy": "B 79%, O 21%", "motion": "bends BO₃ groups"}, {"frequency_cm-1": 716, "symmetry": "A′ (⊥ b)", "relative_intensity": 8, "raman_active": true, "kinetic_energy": "B 78%, O 22%", "motion": "bends BO₃ groups"}, {"frequency_cm-1": 720, "symmetry": "A′ (⊥ b)", "relative_intensity": 4, "raman_active": true, "kinetic_energy": "B 78%, O 22%", "motion": "bends BO₃ groups"}, {"frequency_cm-1": 920, "symmetry": "A″ (∥ b)", "relative_intensity": 0, "raman_active": true, "kinetic_energy": "O 99%", "motion": "stretches B–O symmetrically"}, {"frequency_cm-1": 923, "symmetry": "A′ (⊥ b)", "relative_intensity": 0, "raman_active": true, "kinetic_energy": "O 98%", "motion": "stretches B–O symmetrically"}, {"frequency_cm-1": 939, "symmetry": "A′ (⊥ b)", "relative_intensity": 0, "raman_active": true, "kinetic_energy": "O 100%", "motion": "stretches B–O symmetrically"}, {"frequency_cm-1": 1199, "symmetry": "A′ (⊥ b)", "relative_intensity": 100, "raman_active": true, "kinetic_energy": "B 74%, O 25%", "motion": "stretches B–O antisymmetrically"}, {"frequency_cm-1": 1220, "symmetry": "A″ (∥ b)", "relative_intensity": 98, "raman_active": true, "kinetic_energy": "B 74%, O 26%", "motion": "stretches B–O antisymmetrically"}, {"frequency_cm-1": 1249, "symmetry": "A′ (⊥ b)", "relative_intensity": 31, "raman_active": true, "kinetic_energy": "B 74%, O 26%", "motion": "stretches B–O antisymmetrically"}, {"frequency_cm-1": 1257, "symmetry": "A″ (∥ b)", "relative_intensity": 26, "raman_active": true, "kinetic_energy": "B 75%, O 25%", "motion": "stretches B–O antisymmetrically"}, {"frequency_cm-1": 1267, "symmetry": "A′ (⊥ b)", "relative_intensity": 33, "raman_active": true, "kinetic_energy": "B 72%, O 28%", "motion": "stretches B–O antisymmetrically"}, {"frequency_cm-1": 1341, "symmetry": "A″ (∥ b)", "relative_intensity": 0, "raman_active": true, "kinetic_energy": "B 70%, O 30%", "motion": "stretches B–O antisymmetrically"}]}}, "structure": {"cell": {"a": 8.003, "b": 15.795, "c": 3.533, "beta": 99.86}, "sites": [["Bi", "2a", 0.0052, 0, -0.0053], ["Cd", "4b", 0.1482, 0.3854, 0.3417], ["Cd", "4b", 0.272, 0.1814, 0.6478], ["B", "2a", 0.3859, 0, 0.719], ["B", "4b", 0.4583, 0.3012, 0.0948], ["O", "2a", 0.213, 0, 0.5936], ["O", "2a", 0.8183, 0, 0.4242], ["O", "4b", 0.098, 0.1464, 0.0827], ["O", "4b", 0.3008, 0.3229, 0.898], ["O", "4b", 0.4785, 0.2298, 0.3165], ["O", "4b", 0.4696, 0.0763, 0.7789]], "relaxed_in": "r²SCAN", "starting_structure": "a measured one from the Crystallography Open Database"}, "ground_state": {"method": "r²SCAN", "program": "dft", "energy_above_hull_meV_per_atom": 3, "magnetic_order": "none"}, "notes_on_the_results": {"notes": ["The second strongest line, at 1220 cm⁻¹, is 98% as strong as the strongest, so a small error could make them change places. No line or strength counts as a value, since the structure is unstable.", "The Born charges, as means over directions and each element's atoms, are 4.40 for Bi, 2.51 for Cd, 2.09 for B and −2.07 for O. A line's dipole needn't follow from the mean Born charges, since their principal values run from 3.73 to 5.46 for Bi, from 0.03 to 3.53 for B and from −3.72 to −1.30 for O.", "An imaginary frequency means that in r²SCAN the crystal would distort along that vibration. Moving the atoms along the vibration at 46i cm⁻¹ would lower the space group to P1.", "The remaining notes are on the crystal's structure and ground state.", "Without spin–orbit coupling, a wide gap in r²SCAN of an oxide of Bi is typically within about 10% of the measured edge of absorption."]}, "run_times": {"this_property": ["r²SCAN DFPT Γ-point phonons, permittivity and Born charges with their ground state (18 atoms, 48 k-points, further k-points of its own for the field's response): 41 s on 16 vCPUs (AMD EPYC)."]}}